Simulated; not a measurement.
{"formula": "La6BiP2Se3", "space_group": "C2/m", "property": "orbital make-up of the electronic states", "method": {"name": "r²SCAN+rVV10, with Löwdin's projections of the states", "program": "our DFT code", "known_error": "In our tests on 61 crystals, our DFT code and VASP agreed within 0.05 eV on a centre and 1 point on a share nine times in ten, but another choice of orbitals often changes a share by 10 to 60% of itself, and typically moves a centre by 0.1 eV, or by 0.3 for an early metal's d and 0.7 for a metal's p."}, "notes": ["Our DFT code projects the states on free atoms' orbitals, made orthogonal by Löwdin's method, and our own script averages over energy, so counts and shares are approximate.", "A shell's centre is the mean energy of the middle 80% of its filled states, over all its element's atoms, and its marks are the means around their 10% and 90% points. Its count includes its share of the bonds, so a formally empty shell has one too.", "Energies are from the Fermi level, and states are counted down to −12 eV, or −17 for La 5d, Bi 6s, Bi 6p, P 3p and Se 4p. A shell may have gaps between its marks, so its centre is a mean and needn't be a level. Weight in a distant band can pull a mark far out, and the centre too.", "Densities of states are of both spins, and are converged to about 5%, except beside narrow peaks and in dips. Those at the Fermi level are averaged over about 0.1 eV, so beside a steep edge they take in its tail.", "The rest of the states lies in shells that aren't named, such as most elements' outer s, or in no orbital, as between the atoms. Most metals' empty p shells aren't projected on, so their neighbours' counts and shares take in part of that weight.", "The d shell of La is wide enough to take in part of the neighbours' states, so its weight in the filled states and at the Fermi level can be too high.", "The f shell of La is empty in the free atom, so its count is mixed in from other states, and its weight in the filled states and at the Fermi level depends much on the projection.", "These states are calculated without spin–orbit coupling, which would split Bi 6p and Se 4p."], "structure": {"cell": {"a": 18.978, "b": 4.345, "c": 8.762, "beta": 103.13}, "sites": [["La", "4i", 0.1711, 0, 0.5747], ["La", "4i", 0.1724, 0, 0.1022], ["La", "4i", 0.4937, 0, 0.7343], ["Bi", "2a", 0, 0, 0], ["P", "4i", 0.3318, 0, 0.6644], ["Se", "2c", 0, 0, 0.5], ["Se", "4i", 0.3364, 0, 0.1667]], "relaxed_in": "r²SCAN+rVV10", "starting_structure": "a calculated one from the Alexandria database"}, "values": {"filled_shells": {"La 5d": {"electrons_per_atom": 2.0, "centre_eV": null, "lower_mark_eV": null, "upper_mark_eV": -0.4}, "La 4f": {"electrons_per_atom": 0.2, "centre_eV": -2.28, "lower_mark_eV": -4.7, "upper_mark_eV": -0.2}, "Bi 6s": {"electrons_per_atom": 1.5, "centre_eV": -10.79, "lower_mark_eV": -10.9, "upper_mark_eV": -10.7}, "Bi 6p": {"electrons_per_atom": 3.6, "centre_eV": -2.2, "lower_mark_eV": -3.3, "upper_mark_eV": -1.6}, "P 3p": {"electrons_per_atom": 3.8, "centre_eV": -2.66, "lower_mark_eV": -3.3, "upper_mark_eV": -2.3}, "Se 4p": {"electrons_per_atom": 4.5, "centre_eV": -4.16, "lower_mark_eV": -4.7, "upper_mark_eV": -3.1}}, "states_at_the_fermi_level_per_eV_per_atom": 0.39, "mean_states_per_eV_per_atom_in_ranges_from_the_fermi_level": {"−1.5 to 0 eV": 0.18, "−0.3 to 0 eV": 0.36, "0 to 0.3 eV": 0.39, "0 to 1.5 eV": 0.79}, "shares_at_the_fermi_level_percent": {"La 5d": 75, "La 4f": 12, "Se 4p": 4, "Bi 6p": 3, "P 3p": 2, "the rest": 4}, "states_at_the_fermi_level_per_eV_per_atom_of_its_element": {"La 5d": 0.58, "La 4f": 0.095, "Bi 6s": 0.002, "Bi 6p": 0.12, "P 3p": 0.047, "Se 4p": 0.056}}, "ground_state": {"method": "r²SCAN+rVV10", "program": "our DFT code", "energy_above_hull_meV_per_atom": 37, "magnetic_order": "none"}, "notes_on_the_results": {"notes": ["Part of La 5d lies far down, among the s bands, which pull its lower mark down to −8.5 eV, and can pull its centre too, which comes out at −3.03 eV, so neither is given as a value.", "Within 1.5 eV of the Fermi level the density of states, per eV and atom and averaged over about 0.1 eV, is highest (2.01) at the upper end of that range. Within 1.5 eV of the Fermi level it is lowest (0.036) at −1.20 eV."]}, "run_times": {"this_property": ["Our DFT code, r²SCAN+rVV10 single point with density of states (12 atoms, 324 k-points, 2,048-point k-mesh for the density of states): 2.1 min on 16 vCPUs (AMD EPYC)."]}}